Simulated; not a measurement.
{"material": "AlN with Mg on 16.7% of the cation sites and Sn on 16.7% of the cation sites, stress-free", "series": ["AlN with 8 Mg on cation sites and 8 X on cation sites, in a cell of 48 formula units, stress-free: the element X changes", "AlN with 8 X on cation sites and 8 Sn on cation sites, in a cell of 48 formula units, stress-free: the element X changes", "AlN with n Mg on cation sites and n Sn on cation sites, in a cell of 48 formula units, stress-free: the number n changes"], "method": "Plane-wave PAW DFT in our DFT code, with static nuclei, in a neutral periodic cell of 48 formula units, Al32Mg8Sn8N48. Structures were searched with the learned potential PET-MAD, which also proposed the steps, and relaxed on r²SCAN+rVV10's forces at the k-point (¼, ¼, ¼). Values in r²SCAN, PBEsol and LDA are each relaxed again in that functional, on its own lattice, and HSE06's are single points on the r²SCAN+rVV10 structures. Energies, gaps and charges are taken on four k-points that include Γ, after a search for lower electronic states, which also tries spin in the main method, and in the others if the gap is narrow. A gap is between the last filled and the first empty level there, a defect's included. The smooth cutoff is centred at 570 eV, or 510 eV in HSE06. The cell's size and c/a are free, and it keeps its hexagonal shape. The cations are in one fixed quasi-random arrangement. Coordinations are Hoppe's effective ones, with their weighted bond lengths. The dopants' and vacancies' sites aren't searched again in the reversed state, so it can differ in energy. Uniform reversal is a climbing elastic band on which the columns of atoms along c are held in step. The atoms are otherwise free. A barrier is its top over the starting state. That top wasn't tested for a second unstable direction, so a lower way may lie beside it. The polarisation is half the charge that a reversal moves along c, by Berry phases. Those phases, and the images' and the reversed state's energies, are at (¼, ¼, ¼). The steepest slope is the field along c at which the band's own path would run downhill throughout. Nothing is relaxed in a field, so it only estimates the intrinsic coercive field. Real films switch by nuclei and moving walls, at lower fields. The free path holds no atoms, and its barrier depends on the cell's size. It was searched with PET-MAD, on which its way between the saddles rests. The other methods have only the saddle that is highest in the main one.", "known_errors": ["The checks against measurements give mean differences, for r²SCAN+rVV10 unless another method is named. Our marks were set beforehand. A value's is in brackets, and changes between compositions or stresses have to be within 50% of their size, with 80% going the right way.", "The polarisation, against the remanent one of AlScN, AlBN, AlYN, AlGdN, GaScN and ZnMgO films: 7% off on 15 values (mark 10%); the changes are 37% off; 6 of 6 go the right way. This met our marks.", "The steepest slope of a uniform reversal's energy against its polarisation, in stress-free cells, against alloy films' coercive fields: 4.0 times as large on 9 values (mark 50%). This missed our marks. In clamped AlScN it's 6 times. Films switch by nuclei and moving walls.", "That slope's relative changes, against those of coercive fields: the changes are 39% off; 12 of 14 go the right way. This met our marks.", "Barriers have no measured values. Other dopants weren't checked, nor the effects of vacancies.", "VASP's r²SCAN+rVV10 differs by 1% on 6 barriers (of 228 meV per formula unit on average).", "In undoped crystals, on 24 barriers (of 409 meV per formula unit on average), the differences from the RPA are 3% for r²SCAN+rVV10, 4% for r²SCAN, 8% for PBEsol, 4% for LDA and 2% for HSE06.", "The free path is searched twice, the second time harder, and the lower sound one is kept. ", "Our DFT code warns that the Berry phases' mesh is coarse, but 2×2×4 k-points changed 7 polarisations by 0.2% at most.", "Another quasi-random arrangement of the dopants changed 12 uniform barriers by 4% on average, and 19 meV per formula unit at most."], "starting_state": {"r²SCAN+rVV10": {"a_A": 3.208, "c_A": 5.134, "c_over_a": 1.601, "mean_u": 0.3819, "least_and_most_buckling_of_a_column_A": [0.45, 0.71], "volume_per_cation_site_A3": 22.88, "by_element": {"Al": {"coordination": 3.9, "bond_A": 1.9, "bader_charge_e": 2.49}, "Mg": {"coordination": 3.9, "bond_A": 2.053, "bader_charge_e": 1.69}, "Sn": {"coordination": 3.9, "bond_A": 2.048, "bader_charge_e": 2.02}, "N": {"coordination": 3.8, "bond_A": 1.939, "bader_charge_e": -2.28}}}, "gap_eV": {"r²SCAN+rVV10": 1.9, "HSE06": 2.72}}, "uniform_reversal": {"by the layered hexagonal structure": {"motion": "Each buckled layer flattens, and buckles the other way.", "barrier_meV_per_formula_unit": {"r²SCAN+rVV10": 221.3, "r²SCAN": 231.2, "PBEsol": 196.1, "LDA": 195.5, "HSE06": 224.2}, "polarisation_uC_per_cm2": {"r²SCAN+rVV10": 126.6, "r²SCAN": 126.3, "PBEsol": 125.9, "LDA": 128.0}, "steepest_slope_as_a_field_there_and_back_MV_per_cm": {"r²SCAN+rVV10": [27.2, 26.1], "r²SCAN": [28.3, 27.2], "PBEsol": [24.3, 23.2], "LDA": [24.6, 23.5]}, "reversed_state's_energy_meV_per_formula_unit": {"r²SCAN+rVV10": -6.7, "r²SCAN": -6.3, "PBEsol": -6.4, "LDA": -7.0}, "r²SCAN+rVV10": {"anions'_mean_travel_against_the_cations_A": 1.212, "effective_charge_of_an_anion_over_that_travel_e": -2.98, "images": {"charge_switched_uC_per_cm2": [0.0, 8.1, 19.2, 34.5, 55.5, 83.0, 109.2, 154.7, 189.4, 214.8, 232.7, 244.8, 253.2], "energy_meV_per_formula_unit": [0.0, 16.5, 58.3, 114.9, 172.6, 212.4, 221.6, 212.5, 175.7, 115.0, 53.2, 9.4, -6.7], "largest_force_left_eV_per_A": 0.03}}, "top": {"r²SCAN+rVV10": {"a_A": 3.388, "c_A": 4.354, "c_over_a": 1.285, "mean_u": 0.4848, "least_and_most_buckling_of_a_column_A": [0.04, 0.08], "volume_per_cation_site_A3": 21.64, "by_element": {"Al": {"coordination": 4.3, "bond_A": 1.951, "bader_charge_e": 2.51}, "Mg": {"coordination": 4.6, "bond_A": 2.094, "bader_charge_e": 1.71}, "Sn": {"coordination": 4.7, "bond_A": 2.082, "bader_charge_e": 2.15}, "N": {"coordination": 4.3, "bond_A": 1.99, "bader_charge_e": -2.32}}}, "gap_eV": {"r²SCAN+rVV10": 1.71, "HSE06": 2.49}}}}, "lowest_free_path_found": {"search": "PET-MAD relaxed 10 paths, towards 1 reversed state. The one that was kept, by its r²SCAN+rVV10 top, began as the route by the layered hexagonal structure, taken by single columns. It has 22 high summits in PET-MAD, of which r²SCAN+rVV10 refined 1.", "barrier_meV_per_formula_unit": {"r²SCAN+rVV10": 74.4, "r²SCAN": 71.8, "PBEsol": 71.0, "LDA": 73.8, "HSE06": 71.7}, "r²SCAN+rVV10": {"barrier_eV_per_cell": 3.57, "barrier_over_the_lowest_uniform_one": 0.34, "columns_at_the_top": {"under a fifth of the way": 11, "on their way": 1, "over four fifths of the way": 12}}, "top": {"r²SCAN+rVV10": {"a_A": 3.219, "c_A": 5.165, "c_over_a": 1.604, "mean_u": 0.5092, "least_and_most_buckling_of_a_column_A": [-0.71, 0.73], "volume_per_cation_site_A3": 23.18, "by_element": {"Al": {"coordination": 3.9, "bond_A": 1.895, "bader_charge_e": 2.5}, "Mg": {"coordination": 3.9, "bond_A": 2.053, "bader_charge_e": 1.69}, "Sn": {"coordination": 3.9, "bond_A": 2.047, "bader_charge_e": 2.03}, "N": {"coordination": 3.8, "bond_A": 1.935, "bader_charge_e": -2.29}}}, "gap_eV": {"r²SCAN+rVV10": 1.86, "HSE06": 2.66}}}, "changes": {"from": "AlN, stress-free", "the barrier to uniform reversal by the layered hexagonal structure, in meV per formula unit": {"r²SCAN+rVV10": -4.9, "r²SCAN": -3.6, "PBEsol": 1.6, "LDA": 1.4, "HSE06": 0.6, "methods_agree_on_the_sign": "too close to tell"}, "the barrier on the lowest free path found, in meV per formula unit": {"r²SCAN+rVV10": -20.6, "r²SCAN": -19.6, "PBEsol": -21.5, "LDA": -22.2, "HSE06": -20.3, "methods_agree_on_the_sign": "yes"}, "the polarisation that reverses by the layered hexagonal structure, in μC/cm²": {"r²SCAN+rVV10": -8.4, "r²SCAN": -8.4, "PBEsol": -7.9, "LDA": -8.0, "methods_agree_on_the_sign": "yes"}}, "r²SCAN+rVV10_structure_at_the_top_by_the_layered_hexagonal_structure": {"cell_A": [[10.164, 0.0, 0.0], [0.0, 11.736, 0.0], [0.0, 0.0, 8.708]], "fractional_positions": {"Al": "0.9954 0.0077 0.9753; 0.1634 0.2440 0.9777; 0.0002 0.1637 0.2294; 0.9911 0.0030 0.4738; 0.1639 0.2445 0.4726; 0.0000 0.1669 0.7195; 0.1620 0.4068 0.7218; 0.9918 0.6699 0.2305; 0.1666 0.9364 0.2238; 0.9968 0.4983 0.4828; 0.9879 0.6691 0.7198; 0.1648 0.9322 0.7254; 0.3309 0.1651 0.2314; 0.5043 0.4096 0.2241; 0.5033 0.2448 0.4838; 0.3347 0.4935 0.9656; 0.5059 0.7534 0.9501; 0.5017 0.9238 0.2204; 0.5124 0.7572 0.4973; 0.5024 0.9207 0.7294; 0.8351 0.2419 0.9616; 0.6668 0.1605 0.2300; 0.6701 0.9956 0.4743; 0.8321 0.2417 0.4865; 0.6705 0.1594 0.7186; 0.8316 0.4110 0.7202; 0.6627 0.4998 0.9515; 0.8342 0.9250 0.2139; 0.6689 0.5019 0.4958; 0.8300 0.7596 0.4816; 0.6745 0.6698 0.7308; 0.8344 0.9227 0.7362", "Mg": "0.1657 0.4078 0.2263; 0.3380 0.0007 0.9722; 0.3415 0.0025 0.4755; 0.3285 0.1625 0.7183; 0.5036 0.4130 0.7224; 0.3359 0.6669 0.7259; 0.6675 0.9984 0.9741; 0.8306 0.7589 0.9691", "Sn": "0.0019 0.4954 0.9684; 0.1640 0.7590 0.9667; 0.1615 0.7595 0.4803; 0.5004 0.2476 0.9625; 0.3401 0.6667 0.2182; 0.3337 0.4902 0.4828; 0.8288 0.4080 0.2294; 0.6708 0.6691 0.2175", "N": "0.9971 0.0052 0.2182; 0.1601 0.2376 0.2207; 0.9950 0.1661 0.4693; 0.1522 0.4125 0.4737; 0.9983 0.0048 0.7152; 0.1529 0.2509 0.7125; 0.9985 0.1695 0.9640; 0.1738 0.4086 0.9604; 0.9939 0.5091 0.2221; 0.1568 0.7528 0.2177; 0.9900 0.6614 0.4713; 0.1535 0.9279 0.4583; 0.9950 0.4998 0.7152; 0.1492 0.7594 0.7179; 0.9963 0.6657 0.9623; 0.1551 0.9283 0.9737; 0.3367 0.0006 0.2204; 0.5067 0.2485 0.2191; 0.3346 0.1832 0.4567; 0.5153 0.4130 0.4603; 0.3334 0.9869 0.7153; 0.5136 0.2415 0.7114; 0.3239 0.1734 0.9772; 0.5010 0.4249 0.9708; 0.3431 0.4926 0.2124; 0.5039 0.7606 0.2111; 0.3436 0.6723 0.4665; 0.5146 0.9100 0.4667; 0.3201 0.4919 0.7208; 0.5144 0.7508 0.7203; 0.3383 0.6617 0.9685; 0.5032 0.9069 0.9650; 0.6681 0.0007 0.2267; 0.8339 0.2378 0.2167; 0.6697 0.1652 0.4668; 0.8317 0.4141 0.4762; 0.6710 0.9992 0.7073; 0.8338 0.2484 0.7153; 0.6769 0.1694 0.9648; 0.8246 0.4083 0.9596; 0.6602 0.4955 0.2110; 0.8419 0.7589 0.2269; 0.6691 0.6642 0.4698; 0.8358 0.9183 0.4644; 0.6798 0.5061 0.7202; 0.8318 0.7549 0.7086; 0.6612 0.6600 0.9635; 0.8442 0.9252 0.9684"}}, "run_times": ["one route's r²SCAN+rVV10 relaxations and elastic bands in our DFT code, with starts and steps from PET-MAD (96 atoms): 811 s on 8 vCPUs (AMD EPYC 9755).", "a search for paths with PET-MAD, and its r²SCAN+rVV10 saddles in our DFT code, 2 runs (96 atoms): 2,445 to 6,806 s each on 16 vCPUs (AMD EPYC 9755, Intel Xeon Platinum 8488C).", "r²SCAN+rVV10 single points in our DFT code, with a search for lower electronic states and Bader charges (96 atoms): 494 s on 8 vCPUs (AMD EPYC 9755).", "the phases, bands and saddle relaxed again in r²SCAN, in our DFT code, with steps from PET-MAD (96 atoms): 402 s on 8 vCPUs (AMD EPYC 9755).", "r²SCAN single points in our DFT code, with a search for lower electronic states (96 atoms): 145 s on 8 vCPUs (AMD EPYC 9755).", "the phases, bands and saddle relaxed again in PBEsol, in our DFT code, with steps from PET-MAD (96 atoms): 351 s on 8 vCPUs (AMD EPYC 9755).", "PBEsol single points in our DFT code, with a search for lower electronic states (96 atoms): 75 s on 8 vCPUs (AMD EPYC 9755).", "the phases, bands and saddle relaxed again in LDA, in our DFT code, with steps from PET-MAD (96 atoms): 392 s on 8 vCPUs (AMD EPYC 9755).", "LDA single points in our DFT code, with a search for lower electronic states (96 atoms): 72 s on 8 vCPUs (AMD EPYC 9755).", "HSE06 single points in our DFT code, with a search for lower electronic states (96 atoms): 37 s on one H100.", "r²SCAN+rVV10 single points in our DFT code, with a search for lower electronic states and Berry phases (96 atoms): 153 s on 8 vCPUs (AMD EPYC 9755).", "r²SCAN single points in our DFT code, with a search for lower electronic states and Berry phases (96 atoms): 137 s on 8 vCPUs (AMD EPYC 9755).", "PBEsol single points in our DFT code, with a search for lower electronic states and Berry phases (96 atoms): 139 s on 8 vCPUs (AMD EPYC 9755).", "LDA single points in our DFT code, with a search for lower electronic states and Berry phases (96 atoms): 124 s on 8 vCPUs (AMD EPYC 9755)."]}